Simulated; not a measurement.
{"conductor": "Al (fcc)", "boundary": "Σ19 (331)[1-10] symmetric tilt boundary", "disorientation_deg": 26.5, "guest": "Ti", "series": ["The resistance that guests add to the Σ19 (331)[1-10] symmetric tilt boundary of Al (fcc)", "The resistance that Ti adds to conductors' grain boundaries"], "method": "Landauer transmission at zero bias between two semi-infinite perfect crystals, from plane-wave PAW DFT in our DFT code, in r²SCAN, PBEsol and LAK (the meta-GGA of Lebeda, Aschebrock and Kümmel), all on one structure. The junction's potential comes from a slab of 53 atoms, with about 15 Å or more of each crystal, k-points that span 38 Å or more, a Gaussian smearing of 0.1 eV and no search for lower electronic states. Each crystal's potential comes from a bulk run of its own. The plane waves fade out smoothly around 360 eV in r²SCAN, 330 eV in PBEsol and 570 eV in LAK. The conductance per area, G, is averaged over the electrons' energies at 300 K, with the atoms at rest, and is summed over 1,226 inequivalent k-points in r²SCAN, which the program refined. With G₁ and G₂ the perfect crystals' ballistic conductances, the specific resistance is 1/G − (1/G₁ + 1/G₂)/2, a formula that takes the arriving electrons' directions to be randomised. 1 fΩ m² is 10⁻¹⁵ Ω m². Those sizes and methods are of the cell with 5.75 guests per nm². The clean boundary has the same cutoffs, in its own repeat.", "structure_found_by": "The clean boundary is flat, ordered and at 0 K. 1,290 trials on interatomic potentials, ranked by the learned potential PET-MAD, proposed its forms. r²SCAN relaxed the best in a periodic bicrystal, whose boundaries are about 14 Å apart, and this is the lowest that ended soundly, or the simplest that ties with it. It was then set between two perfect crystals at r²SCAN's lattice, which were held at the offset of that bicrystal's grains, and r²SCAN relaxed the 20 Å between them again, in a slab with about 7 Å or more of each. At 1.15 guests per nm², a learned potential proposed the guest's sites, r²SCAN relaxed 6 of them, and the lowest sound one was taken. Each denser cell starts from that site in a smaller repeat, with no new search, so it needn't be the lowest form at its coverage, and whether it would form wasn't calculated. Every cell was relaxed as a bicrystal with guests at one of its two boundaries, whose grains could part and slide, and then between perfect crystals as the clean one was. The guests are an ordered array, and not a random one. The dilute guest had no moment over 0.1 μB, so no cell has spin.", "tests": "On 15 ordered grain boundaries in 11 conductors, 25 Å of each crystal in the slab changed the resistance by at most 0.5%. Relaxing a region about 10 Å thicker around each of those boundaries changed its resistance by at most 2%. As a second code, SIESTA with TBtrans repeated 200 of our smaller ordered boundaries in PBEsol, on the same structures and by the same formula. Of those, 95 had a guest, and 183 were drawn at random. It gave no result on 2 more. Our DFT code's whole resistance differed from SIESTA's by a median 1.3%, and by at most 20%. In seven null tests, in which the guest was the host's own atom in a shaken supercell, the resistance came within 1.5% of the clean boundary's, and our margin for a real change is twice that. Without the refined run, what the guests add in the main method moved by a median 0.2% of the clean boundary's resistance, and by at most 3%, in 51 cells of 19 cases. A null test at copper's coherent twin was then 3.6% off, so without that run the margin is 7% at a boundary that reflects under a tenth.", "lab_check": "We found no usable measurement of what a known amount of an impurity adds to a boundary's resistance. On elemental metals' clean boundaries this method missed its lab check, as in earlier studies, since real polycrystals resisted up to several times as much.", "the_dilute_site": {"about": "In r²SCAN, PBEsol and RPBE, on r²SCAN's structures, scaled to each method's lattice, at a fixed length and at 0 K. A negative energy favours the boundary over the guest's lowest site in the bulk. In 20 tests, twice the area moved such an energy by about 0.04 eV on average (3 to 6% of the mean size), and by 0.2 eV at most. The lab check above isn't of these energies.", "sort": "in place of Al", "distance_from_the_boundary's_plane_A": 2.99}, "by_coverage": [{"guests_per_nm2": 1.15, "guests'_spacing_along_their_rows_and_between_those_A": [9.4, 9.3], "doubts": ["Some of these results are doubtful; see the notes after them."], "results": {"r²SCAN": {"specific_resistance_fOhm_m2": 0.47, "conductance_per_fOhm_m2": 0.8344, "perfect_crystal's_ballistic_conductance_per_fOhm_m2": 1.37, "percent_of_channels_reflected": 39.2, "program's_estimate_of_the_k_sum's_error_in_the_conductance_percent": 0.7}, "PBEsol": {"specific_resistance_fOhm_m2": 0.428, "conductance_per_fOhm_m2": 0.8967, "perfect_crystal's_ballistic_conductance_per_fOhm_m2": 1.46, "percent_of_channels_reflected": 38.4, "program's_estimate_of_the_k_sum's_error_in_the_conductance_percent": 0.8}, "LAK": {"specific_resistance_fOhm_m2": 0.48, "conductance_per_fOhm_m2": 0.8169, "perfect_crystal's_ballistic_conductance_per_fOhm_m2": 1.34, "percent_of_channels_reflected": 39.2, "program's_estimate_of_the_k_sum's_error_in_the_conductance_percent": 0.8}}, "clean_boundary's_specific_resistance_fOhm_m2": {"r²SCAN": 0.373, "PBEsol": 0.338, "LAK": 0.382}, "added_resistance_fOhm_m2": {"r²SCAN": 0.096, "PBEsol": 0.09, "LAK": 0.098}, "added_as_percent_of_the_clean": {"r²SCAN": 26, "PBEsol": 27, "LAK": 26}, "agreement": "All 3 methods with a value have it raise the resistance, by 26% to 27%.", "in_r²SCAN": {"guest's_neighbours_within_1.25_times_its_shortest_bonds_A": {"Al": [2.75, 2.75, 2.77, 2.77, 2.79, 2.8, 2.8, 2.8, 2.8, 2.85, 2.85, 2.92]}, "widening_over_the_clean_boundary_A": 0.03, "grains'_slide_from_the_start_A": 0.07, "largest_change_in_a_distance_under_3.5_A_from_the_start_A": 0.06, "guest's_Bader_charge_e": "left out, as the program doubted its basins"}, "notes_on_the_results": {"doubts": ["In r²SCAN and PBEsol and LAK this cell or the clean one lacks the second, refined self-consistent run, so their difference is less sure."]}}, {"guests_per_nm2": 2.88, "guests'_spacing_along_their_rows_and_between_those_A": [5.6, 6.1], "doubts": ["Some of these results are doubtful; see the notes after them."], "results": {"r²SCAN": {"specific_resistance_fOhm_m2": 0.647, "conductance_per_fOhm_m2": 0.7274, "perfect_crystal's_ballistic_conductance_per_fOhm_m2": 1.37, "percent_of_channels_reflected": 47.1, "program's_estimate_of_the_k_sum's_error_in_the_conductance_percent": 0.7}, "PBEsol": {"specific_resistance_fOhm_m2": 0.606, "conductance_per_fOhm_m2": 0.7733, "perfect_crystal's_ballistic_conductance_per_fOhm_m2": 1.46, "percent_of_channels_reflected": 46.9, "program's_estimate_of_the_k_sum's_error_in_the_conductance_percent": 0.7}, "LAK": {"specific_resistance_fOhm_m2": 0.655, "conductance_per_fOhm_m2": 0.7155, "perfect_crystal's_ballistic_conductance_per_fOhm_m2": 1.35, "percent_of_channels_reflected": 46.9, "program's_estimate_of_the_k_sum's_error_in_the_conductance_percent": 0.6}}, "clean_boundary's_specific_resistance_fOhm_m2": {"r²SCAN": 0.373, "PBEsol": 0.338, "LAK": 0.382}, "added_resistance_fOhm_m2": {"r²SCAN": 0.274, "PBEsol": 0.268, "LAK": 0.273}, "added_as_percent_of_the_clean": {"r²SCAN": 73, "PBEsol": 79, "LAK": 71}, "agreement": "All 3 methods with a value have it raise the resistance, by 71% to 79%.", "in_r²SCAN": {"guest's_neighbours_within_1.25_times_its_shortest_bonds_A": {"Al": [2.76, 2.76, 2.79, 2.79, 2.8, 2.8, 2.82, 2.82, 2.83, 2.83, 2.84, 2.96]}, "widening_over_the_clean_boundary_A": 0.11, "grains'_slide_from_the_start_A": 0.2, "largest_change_in_a_distance_under_3.5_A_from_the_start_A": 0.22, "guest's_Bader_charge_e": "left out, as the program doubted its basins"}, "notes_on_the_results": {"doubts": ["In r²SCAN and PBEsol and LAK this cell or the clean one lacks the second, refined self-consistent run, so their difference is less sure."]}}, {"guests_per_nm2": 5.75, "guests'_spacing_along_their_rows_and_between_those_A": [2.8, 6.2], "doubts": ["Some of these results are doubtful; see the notes after them."], "results": {"r²SCAN": {"specific_resistance_fOhm_m2": 1.07, "conductance_per_fOhm_m2": 0.5555, "perfect_crystal's_ballistic_conductance_per_fOhm_m2": 1.37, "percent_of_channels_reflected": 59.5, "program's_estimate_of_the_k_sum's_error_in_the_conductance_percent": 0.7}, "PBEsol": {"specific_resistance_fOhm_m2": 1.01, "conductance_per_fOhm_m2": 0.5889, "perfect_crystal's_ballistic_conductance_per_fOhm_m2": 1.46, "percent_of_channels_reflected": 59.6, "program's_estimate_of_the_k_sum's_error_in_the_conductance_percent": 0.7}, "LAK": {"specific_resistance_fOhm_m2": 1.09, "conductance_per_fOhm_m2": 0.5466, "perfect_crystal's_ballistic_conductance_per_fOhm_m2": 1.34, "percent_of_channels_reflected": 59.3, "program's_estimate_of_the_k_sum's_error_in_the_conductance_percent": 0.7}}, "clean_boundary's_specific_resistance_fOhm_m2": {"r²SCAN": 0.373, "PBEsol": 0.338, "LAK": 0.382}, "added_resistance_fOhm_m2": {"r²SCAN": 0.698, "PBEsol": 0.673, "LAK": 0.703}, "added_as_percent_of_the_clean": {"r²SCAN": 187, "PBEsol": 199, "LAK": 184}, "agreement": "All 3 methods with a value have it raise the resistance, by 184% to 199%.", "in_r²SCAN": {"guest's_neighbours_within_1.25_times_its_shortest_bonds_A": {"Al": [2.77, 2.77, 2.77, 2.77, 2.79, 2.79, 2.81, 2.81, 2.82, 2.94], "Ti": [2.82, 2.82]}, "widening_over_the_clean_boundary_A": 0.1, "grains'_slide_from_the_start_A": 0.26, "largest_change_in_a_distance_under_3.5_A_from_the_start_A": 0.2, "guest's_Bader_charge_e": "left out, as the program doubted its basins"}, "notes_on_the_results": {"doubts": ["In r²SCAN and PBEsol and LAK this cell or the clean one lacks the second, refined self-consistent run, so their difference is less sure."]}}], "the_boundary": {"about": "In r²SCAN, for the clean boundary in the periodic bicrystal. A bond joins atoms within 3.41 Å. An atom is disturbed if its neighbours lie, as a root mean square, over a tenth of the shortest bond from their places in either grain.", "lattice_constants_A": [3.995, 3.995, 3.995], "energy_J_m2": 0.6, "excess_volume_A3_per_A2": 0.47, "repeat's_area_A2": 17.4, "the_boundary's_plane_is": "a mirror", "disturbed_atoms_per_nm2": 28.8, "net_bonds_missing_per_nm2": 17.3, "shortest_distances_A": {"bicrystal": {"Al–Al": 2.59}, "bulk": {"Al–Al": 2.82}}}, "structure_at_5.75_guests_per_nm2": {"guest's_place_among_the_atoms_between_counted_from_0": 7, "repeat_in_the_plane_A": [[2.8246, 0.0, 0.0], [-1.4123, 6.1562, 0.0]], "lower_crystal": {"fills_the_heights_below_A": 4.332, "vectors_A": [[-2.8246, 0.0, 0.0], [-1.4123, -6.1562, 0.0], [1.4123, 2.2681, 0.9164]], "atoms_A": [["Al", 1.421, 2.017, 6.623]]}, "atoms_between_A": [["Al", 0.01, 3.623, 4.802], ["Al", 1.423, 5.888, 5.692], ["Al", 1.423, 2.008, 6.648], ["Al", 0.011, 4.277, 7.537], ["Al", 0.012, 0.422, 8.447], ["Al", 1.425, 2.637, 9.451], ["Al", 0.013, 4.939, 10.208], ["Ti", 0.014, 0.992, 11.213], ["Al", 1.426, 3.103, 12.326], ["Al", 0.014, 5.415, 12.84], ["Al", 0.014, 1.328, 14.13], ["Al", 0.013, 5.305, 15.435], ["Al", 1.426, 2.961, 15.987], ["Al", 0.013, 0.802, 17.106], ["Al", 0.013, 4.623, 18.04], ["Al", 1.426, 2.404, 18.9], ["Al", 0.013, 0.117, 19.82], ["Al", 0.013, 4.006, 20.768], ["Al", 1.426, 1.735, 21.649], ["Al", 1.426, 5.63, 22.579], ["Al", 0.014, 3.365, 23.488]], "upper_crystal": {"fills_the_heights_above_A": 23.953, "vectors_A": [[2.8246, 0.0, 0.0], [1.4123, 6.1562, 0.0], [-1.4123, -2.2681, 0.9164]], "atoms_A": [["Al", 0.014, 4.018, 20.745]]}}, "run_times": ["r²SCAN relaxation between two leads, in our DFT code, 2 runs (37 atoms): 9 to 71 s each on 16 vCPUs (AMD EPYC, Intel Xeon).", "r²SCAN relaxation of a bicrystal and its third vector, in our DFT code, 2 runs (150 atoms): 17 to 45 s each on 32 vCPUs (AMD EPYC).", "r²SCAN relaxation between two leads, in our DFT code, 2 runs (74 to 185 atoms): 73 to 124 s each on 32 vCPUs (AMD EPYC, Intel Xeon).", "r²SCAN transmission in our DFT code, 2 runs (106 to 265 atoms): 60 to 170 s each on one H100.", "PBEsol transmission in our DFT code, 2 runs (106 to 265 atoms): 46 to 127 s each on one H100.", "LAK transmission in our DFT code, 2 runs (106 to 265 atoms): 90 to 262 s each on one H100.", "r²SCAN transmission in our DFT code, 2 runs (53 atoms): 587 to 1,319 s each on 16 vCPUs (Intel Xeon).", "PBEsol transmission in our DFT code, 2 runs (53 atoms): 385 to 1,330 s each on 16 vCPUs (Intel Xeon).", "LAK transmission in our DFT code, 2 runs (53 atoms): 291 to 1,667 s each on 16 vCPUs (AMD EPYC, Intel Xeon).", "r²SCAN relaxation of a bicrystal and its third vector, in our DFT code, 4 runs (30 to 60 atoms): 7 to 78 s each on 16 vCPUs (AMD EPYC, AMD EPYC 9755, Intel Xeon)."]}